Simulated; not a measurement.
{"formula": "Al5P3Se3", "space_group": "Pmm2", "property": "spin–orbit splittings at the band edges", "method": {"name": "r²SCAN with spin–orbit coupling", "program": "dft", "known_error": "In our tests on 11 semiconductors with no atom heavier than tellurium, r²SCAN's split-off energies were typically 5% under the measured ones (in Carrier and Wei, arXiv:cond-mat/0403409), while its gaps are usually too narrow, and its spin splittings have had only one test against measurement (Sakano et al., arXiv:1205.3005)."}, "notes": ["The bands, and so the gap, were made self-consistent with spin–orbit coupling, with no atom moved.", "Coordinates of k are in the reciprocal axes of the conventional cell.", "The remaining notes are on the crystal's structure and ground state.", "The gap in r²SCAN is typically 20 to 30% too narrow, by our tests."], "values": {"r²SCAN_gap_without_the_coupling_eV": 1.24, "r²SCAN_gap_with_the_coupling_eV": 1.24, "valence_top_at": "Γ", "conduction_bottom_at": "zone-boundary point k = (0.5, 0.5, 0)", "valence_spin_splitting_meV": 0, "valence_spin_splitting_coefficient_α_eV_Å": "under 0.05", "conduction_spin_splitting_meV": 0, "conduction_spin_splitting_coefficient_α_eV_Å": "under 0.05"}, "structure": {"cell": {"a": 3.866, "b": 11.598, "c": 5.53}, "sites": [["Al", "1a", 0, 0, 0], ["Al", "2g", 0, 0.3379, 0.0051], ["Al", "2h", 0.5, 0.1642, 0.4965], ["P", "1c", 0.5, 0, 0.7499], ["P", "2g", 0, 0.1679, 0.2482], ["Se", "1b", 0, 0.5, 0.2512], ["Se", "2h", 0.5, 0.3387, 0.7344]], "relaxed_in": "r²SCAN", "starting_structure": "a calculated one, made by putting other elements into a structure from the Materials Project or the Crystallography Open Database and relaxing it with the learned potential PET-OMat"}, "ground_state": {"method": "r²SCAN", "program": "dft", "energy_above_hull_meV_per_atom": 5, "magnetic_order": "none"}, "notes_on_the_results": {"notes": ["Without the coupling, neither edge is a threefold level that lies clear of the other bands, so no split-off energy is given.", "Spins at the valence edge: the band's two branches lie within 1 meV of each other. Near Γ they have no splitting that is linear in k, or one with a coefficient under 0.05 eV Å. The fit gives about 0.028, which is too small to be resolved here.", "Spins at the conduction edge: the band's two branches lie within 1 meV of each other. Near the zone-boundary point k = (0.5, 0.5, 0) they have no splitting that is linear in k, or one with a coefficient under 0.05 eV Å. The fit gives about 0.019, which is too small to be resolved here."]}, "run_times": {"this_property": ["r²SCAN+SOC single point with band energies (11 atoms, 32 k-points, with a search for the band edges over many further k-points): 42 s on 16 vCPUs (AMD EPYC)."]}}